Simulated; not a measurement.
{"formula": "LaPS4", "space_group": "I4_1/acd", "property": "Raman spectrum", "method": {"name": "harmonic modes at Γ, from force constants by displacements in r²SCAN+rVV10, and Born charges and Raman tensors by perturbation theory in r²SCAN, with Placzek's formula for a powder's areas at 532 nm and 300 K, off resonance", "program": "The DFT code, with our own scripts for the modes, their symmetries and their areas", "known_error": "In our tests on 40 insulators, half of 110 measured Raman lines were met within 1.4%, and nine in ten within 7%; the line of largest area was the one that is measured strongest in 8 of 10 crystals (whose spectra we took from memory), and no efficiency was set against a measured one."}, "notes": ["Strongest means of largest area. Widths aren't calculated, and a narrow line may stand taller.", "Only a few kinds of bond are examined in naming a mode's motion, so it may also stretch others.", "The remaining notes are on the crystal's structure and ground state.", "The gap in r²SCAN+rVV10 is typically 20 to 30% too narrow, by our tests."], "caution": "Some of these results are doubtful; see the notes after them.", "values": {"lines_allowed_by_symmetry": 44, "strongest_line_cm-1": 424, "strongest_line_percent_of_area": 35, "strongest_line_efficiency_1e-9_per_cm_per_sr": 1200, "total_efficiency_1e-9_per_cm_per_sr": 3400, "lines": [{"frequency_cm-1": 47, "symmetry": "Eg", "area_percent_of_strongest": null, "kinetic_energy_and_motion": "La 65%, S 29%"}, {"frequency_cm-1": 51, "symmetry": "Eg", "area_percent_of_strongest": 2, "kinetic_energy_and_motion": "S 54%, La 37%"}, {"frequency_cm-1": 60, "symmetry": "B2g", "area_percent_of_strongest": 11, "kinetic_energy_and_motion": "La 56%, S 34%"}, {"frequency_cm-1": 65, "symmetry": "Eg", "area_percent_of_strongest": 1, "kinetic_energy_and_motion": "La 74%, S 25%"}, {"frequency_cm-1": 81, "symmetry": "B1g", "area_percent_of_strongest": "<1", "kinetic_energy_and_motion": "La 87%"}, {"frequency_cm-1": 87, "symmetry": "Eg", "area_percent_of_strongest": "<1", "kinetic_energy_and_motion": "S 49%, La 49%"}, {"frequency_cm-1": 94, "symmetry": "B1g", "area_percent_of_strongest": "<1", "kinetic_energy_and_motion": "S 71%, P 25%; shifts PS₄ groups"}, {"frequency_cm-1": 106, "symmetry": "B2g", "area_percent_of_strongest": 2, "kinetic_energy_and_motion": "S 100%; turns PS₄ groups"}, {"frequency_cm-1": 106, "symmetry": "Eg", "area_percent_of_strongest": 1, "kinetic_energy_and_motion": "S 65%, La 20%"}, {"frequency_cm-1": 113, "symmetry": "A1g", "area_percent_of_strongest": 10, "kinetic_energy_and_motion": "S 75%, P 25%; shifts PS₄ groups"}, {"frequency_cm-1": 121, "symmetry": "B1g", "area_percent_of_strongest": 6, "kinetic_energy_and_motion": "La 88%"}, {"frequency_cm-1": 123, "symmetry": "Eg", "area_percent_of_strongest": 2, "kinetic_energy_and_motion": "S 73%; shifts PS₄ groups"}, {"frequency_cm-1": 138, "symmetry": "Eg", "area_percent_of_strongest": "<1", "kinetic_energy_and_motion": "La 49%, S 46%; stretches La–S"}, {"frequency_cm-1": 140, "symmetry": "B2g", "area_percent_of_strongest": "<1", "kinetic_energy_and_motion": "S 46%, La 40%; shifts PS₄ groups"}, {"frequency_cm-1": 149, "symmetry": "Eg", "area_percent_of_strongest": "<1", "kinetic_energy_and_motion": "S 59%, La 32%; stretches La–S"}, {"frequency_cm-1": 160, "symmetry": "B2g", "area_percent_of_strongest": 1, "kinetic_energy_and_motion": "S 74%, P 22%; shifts PS₄ groups"}, {"frequency_cm-1": 164, "symmetry": "Eg", "area_percent_of_strongest": 1, "kinetic_energy_and_motion": "S 83%; stretches La–S"}, {"frequency_cm-1": 174, "symmetry": "A1g", "area_percent_of_strongest": 2, "kinetic_energy_and_motion": "S 100%; turns PS₄ groups"}, {"frequency_cm-1": 177, "symmetry": "B1g", "area_percent_of_strongest": "<1", "kinetic_energy_and_motion": "S 93%; turns PS₄ groups"}, {"frequency_cm-1": 182, "symmetry": "Eg", "area_percent_of_strongest": "<1", "kinetic_energy_and_motion": "S 70%, La 22%; stretches La–S"}, {"frequency_cm-1": 188, "symmetry": "B2g", "area_percent_of_strongest": 4, "kinetic_energy_and_motion": "S 93%; turns PS₄ groups"}, {"frequency_cm-1": 196, "symmetry": "Eg", "area_percent_of_strongest": 2, "kinetic_energy_and_motion": "S 81%, La 18%; bends PS₄ groups"}, {"frequency_cm-1": 214, "symmetry": "B1g", "area_percent_of_strongest": 6, "kinetic_energy_and_motion": "S 86%; bends PS₄ groups"}, {"frequency_cm-1": 214, "symmetry": "A1g", "area_percent_of_strongest": 12, "kinetic_energy_and_motion": "S 96%; bends PS₄ groups"}, {"frequency_cm-1": 251, "symmetry": "B1g", "area_percent_of_strongest": "<1", "kinetic_energy_and_motion": "S 97%; bends PS₄ groups"}, {"frequency_cm-1": 252, "symmetry": "Eg", "area_percent_of_strongest": 63, "kinetic_energy_and_motion": "S 95%; bends PS₄ groups"}, {"frequency_cm-1": 255, "symmetry": "B1g", "area_percent_of_strongest": "<1", "kinetic_energy_and_motion": "S 89%; bends PS₄ groups"}, {"frequency_cm-1": 258, "symmetry": "Eg", "area_percent_of_strongest": 2, "kinetic_energy_and_motion": "S 88%; bends PS₄ groups"}, {"frequency_cm-1": 260, "symmetry": "A1g", "area_percent_of_strongest": 6, "kinetic_energy_and_motion": "S 89%; bends PS₄ groups"}, {"frequency_cm-1": 276, "symmetry": "Eg", "area_percent_of_strongest": 15, "kinetic_energy_and_motion": "S 84%, P 15%; bends PS₄ groups"}, {"frequency_cm-1": 284, "symmetry": "B2g", "area_percent_of_strongest": 4, "kinetic_energy_and_motion": "S 85%, P 15%; bends PS₄ groups"}, {"frequency_cm-1": 287, "symmetry": "A1g", "area_percent_of_strongest": "<1", "kinetic_energy_and_motion": "S 100%; bends PS₄ groups"}, {"frequency_cm-1": 303, "symmetry": "Eg", "area_percent_of_strongest": "<1", "kinetic_energy_and_motion": "S 86%; bends PS₄ groups"}, {"frequency_cm-1": 316, "symmetry": "B2g", "area_percent_of_strongest": 15, "kinetic_energy_and_motion": "S 94%; bends PS₄ groups"}, {"frequency_cm-1": 418, "symmetry": "B1g", "area_percent_of_strongest": "<1", "kinetic_energy_and_motion": "S 100%; stretches P–S symmetrically"}, {"frequency_cm-1": 423, "symmetry": "Eg", "area_percent_of_strongest": "<1", "kinetic_energy_and_motion": "S 100%; stretches P–S symmetrically"}, {"frequency_cm-1": 424, "symmetry": "A1g", "area_percent_of_strongest": 100, "kinetic_energy_and_motion": "S 100%; stretches P–S symmetrically"}, {"frequency_cm-1": 553, "symmetry": "Eg", "area_percent_of_strongest": "<1", "kinetic_energy_and_motion": "P 62%, S 38%; stretches P–S antisymmetrically"}, {"frequency_cm-1": 553, "symmetry": "A1g", "area_percent_of_strongest": "<1", "kinetic_energy_and_motion": "P 60%, S 40%; stretches P–S antisymmetrically"}, {"frequency_cm-1": 562, "symmetry": "B2g", "area_percent_of_strongest": 4, "kinetic_energy_and_motion": "P 63%, S 37%; stretches P–S antisymmetrically"}, {"frequency_cm-1": 564, "symmetry": "B1g", "area_percent_of_strongest": 2, "kinetic_energy_and_motion": "P 60%, S 40%; stretches P–S antisymmetrically"}, {"frequency_cm-1": 565, "symmetry": "Eg", "area_percent_of_strongest": 1, "kinetic_energy_and_motion": "P 63%, S 37%; stretches P–S antisymmetrically"}, {"frequency_cm-1": 577, "symmetry": "Eg", "area_percent_of_strongest": "<1", "kinetic_energy_and_motion": "P 61%, S 39%; stretches P–S antisymmetrically"}, {"frequency_cm-1": 589, "symmetry": "B2g", "area_percent_of_strongest": 4, "kinetic_energy_and_motion": "P 63%, S 36%; stretches P–S antisymmetrically"}], "optical_modes_by_where_symmetry_allows_them": {"Raman": "7A1g + 9B1g + 9B2g + 19Eg", "infrared": "9A2u + 18Eu", "neither Raman nor infrared": "8A1u + 9A2g + 8B1u + 8B2u"}, "mean_electronic_permittivity": 5.23}, "structure": {"origin_choice": 2, "cell": {"a": 11.003, "c": 19.516}, "sites": [["La", "8a", 0, 0.25, 0.375], ["La", "8b", 0, 0.25, 0.125], ["P", "16e", 0.0363, 0, 0.25], ["S", "32g", 0.0703, 0.0017, 0.8356], ["S", "32g", 0.095, 0.112, 0.0018]], "relaxed_in": "r²SCAN+rVV10", "starting_structure": "a calculated one from the Materials Project"}, "ground_state": {"method": "r²SCAN+rVV10", "program": "dft", "energy_above_hull_meV_per_atom": 0, "magnetic_order": "none"}, "notes_on_the_results": {"notes": ["Its lines under 50 cm⁻¹ aren't counted among the strongest, in the shares or in the efficiencies. They lie close to the laser's own line, and their areas go nearly as the inverse square of an unsure frequency. As calculated, and in percent of the strongest line above 50 cm⁻¹, the area is 5 at 47 cm⁻¹.", "In the vibration at 424 cm⁻¹, with the largest move of an atom taken as 0.1 Å, the first-order changes of length include +0.09 to +0.10 Å for P–S (2.04 Å long).", "For the three strongest lines above 50 cm⁻¹, the sites with at least 15% of the kinetic energy are: S2 (54%) and S1 (46%) in the A1g line at 424 cm⁻¹; S1 (71%) and S2 (24%) in the Eg line at 252 cm⁻¹; S1 (59%) and S2 (35%) in the B2g line at 316 cm⁻¹. An element's sites are numbered in the structure's order.", "With a least direct gap of only 2.87 eV in r²SCAN+rVV10, the Raman strengths are rough, and in our test a gap of 1.2 eV gave ZnO the wrong strongest line. They grow fast as a gap narrows, so any error in the gap shows in them, and a laser of 2.33 eV that is near the real gap, or above it, gives other strengths, by resonance.", "A separate calculation of its harmonic spectrum, by frozen waves, found no imaginary mode at its own wavevectors.", "The remaining notes are on the crystal's structure and ground state.", "Learned potentials relaxed some other structures of this formula and put them higher, and DFT didn't calculate them, so one may still be lower."]}, "run_times": {"this_property": ["r²SCAN+rVV10 finite-difference Γ-point phonons with their ground state (48 atoms, 16 k-points): 7.1 min on 16 vCPUs (AMD EPYC).", "r²SCAN DFPT permittivity and Born charges with their ground state (48 atoms, 16 k-points, further k-points of its own for the field's response): 52 s on 16 vCPUs (AMD EPYC).", "r²SCAN DFPT Raman tensors and χ⁽²⁾ with their ground state (48 atoms, 2×2×2 k-mesh, further k-points of its own for the field's response): 4.7 min on 16 vCPUs (AMD EPYC).", "Together these used 3.4 vCPU-hours."]}}